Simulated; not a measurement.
{"formula": "ZrTi3Zn", "space_group": "P-1", "property": "magnetic ordering temperature, exchange couplings and magnons", "method": {"name": "r²SCAN linear response, with a classical Monte Carlo", "program": "The DFT code and UppASD 6.0.2"}, "notes": ["The spins are turned slightly, with all the electrons free to relax, and the energy is mapped on E = −Σ J e·e over pairs of unit vectors, so a positive J favours parallel spins.", "The response is on a k-mesh of 576 points, with 112 empty bands and a smearing of 0.1 eV.", "The model leaves out anisotropy, which can hold a collinear order against a small gain.", "The Curie–Weiss temperature is much rougher than an ordering temperature, and can have the wrong sign where couplings compete.", "A coupling's neighbours are the number of such pairs that an atom of its first site has, on average.", "An element's sites are numbered as they come in the structure."], "caution": "Some of these results are doubtful; see the notes after them.", "values": {"neel_temperature_K": null, "mean_field_temperature_K": null, "curie_weiss_temperature_K": -3.7, "model_keeps_the_order": false, "magnon_bandwidth_meV": null, "mean_spins_with_what_they_induce_μB": {"Ti1": 0.24}, "chief_couplings": [{"pair": "Ti1–Ti1", "distance_Å": 2.85, "neighbours": 1, "spins": "opposed", "J_meV": -1.18}, {"pair": "Ti1–Ti1", "distance_Å": 3.52, "neighbours": 1, "spins": "opposed", "J_meV": -2.21}, {"pair": "Ti1–Ti1", "distance_Å": 4.89, "neighbours": 1, "spins": "opposed", "J_meV": 0.31}, {"pair": "Ti1–Ti1", "distance_Å": 5.0, "neighbours": 1, "spins": "opposed", "J_meV": 0.49}, {"pair": "Ti1–Ti1", "distance_Å": 5.26, "neighbours": 2, "spins": "parallel", "J_meV": 0.27}, {"pair": "Ti1–Ti1", "distance_Å": 5.3, "neighbours": 2, "spins": "parallel", "J_meV": 0.49}, {"pair": "Ti1–Ti1", "distance_Å": 6.02, "neighbours": 1, "spins": "opposed", "J_meV": -0.52}]}, "structure": {"cell": {"a": 5.265, "b": 5.298, "c": 6.926, "alpha": 74.07, "beta": 73.59, "gamma": 86.78}, "sites": [["Zr", "2i", 0.4325, 0.1779, 0.1478], ["Ti", "2i", 0.1846, 0.8454, 0.596], ["Ti", "2i", 0.1855, 0.6107, 0.3007], ["Ti", "2i", 0.3376, 0.309, 0.6547], ["Zn", "1a", 0, 0, 0], ["Zn", "1c", 0, 0.5, 0]], "relaxed_in": "r²SCAN", "starting_structure": "a calculated one from the Alexandria database"}, "ground_state": {"method": "r²SCAN", "program": "dft", "energy_above_hull_meV_per_atom": 74, "magnetic_order": "antiferromagnetic", "kind_of_order_is_decided_in_this_method": false}, "notes_on_the_results": {"notes": ["No d or f shell in it has a moment of over 0.25 μB, so the model takes the atoms with the largest moments for its spins. Such moments needn't act as rigid spins, so its temperatures may be far off.", "In this calculation it is a metal.", "All of one atom's couplings add up to: Ti1 +4.23 meV. In such a sum each counts as positive where it favours this order. The model fades them out between 7 and 14 Å, and each sum is of the faded ones, though the chief couplings are given whole. In the model, parallel spins lie 2.6 meV per spin above this order, with the structure held.", "Cooled in UppASD, the model ends in a spiral or canted state, 0.11 meV per spin below this order. That gain is 5.1% of the cooled state's energy. In that state the Ti1–Ti1 pairs at 4.89 Å that are opposed in this order have a mean cosine of +0.25, and the Ti1–Ti1 pairs at 5.30 Å that are parallel in this order have a mean cosine of +0.22.", "In a classical Monte Carlo (UppASD) the cooled state orders at 6.9 K, against 17 K in mean field. Since that state isn't the collinear order that was calculated, neither of its temperatures is given as a value. Couplings from small turns may not hold so far from the calculated order, so they suggest only that turning some spins would lower it. Moments this small change their size as they turn, which the model leaves out, so the temperatures may be wrong by a factor of two or more.", "The remaining notes are on the crystal's structure and ground state.", "The magnetic order is undecided, since the lowest states are too close to rank with confidence. DFT often gives a metal weak moments that the real one lacks, so this one's may not be real."]}, "run_times": {"this_property": ["r²SCAN single point (10 atoms, 100 k-points, spin-polarised, light settings): 20 s on 16 vCPUs (Intel Xeon).", "r²SCAN single point with exchange couplings (10 atoms, 576 k-points, spin-polarised): 2.3 h on 16 vCPUs (Intel Xeon).", "UppASD, classical Heisenberg Monte Carlo temperature scan with the model's ground state (2 spins and 122 couplings per cell, supercells of some thousands of spins): 84 s on 16 vCPUs (AMD EPYC).", "Together these used 37 vCPU-hours."]}}